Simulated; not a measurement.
{"formula": "Sc5CuAg4", "space_group": "P4/mmm", "property": "optical response and colour of a metal", "method": {"name": "r²SCAN", "program": "dft", "known_error": "In our tests on 21 metals, its reflectance near 633 nm missed the measured one by 4 percentage points in the median, but by 19 to 28 in copper, TiN and AuAl₂, and in an earlier test by 38 in VN."}, "notes": ["The spectrum is that of independent particles, without local fields or spin–orbit coupling. The free electrons' damping isn't calculated, but taken as 0.1 eV. The transitions between bands are smeared by 0.1 eV, and their lifetimes, which would smooth peaks and dips, are left out.", "A reflectance is a flat surface's at normal incidence, and the colour is that of its mirror reflection in daylight. They and ε are means over polarisations. The film is free-standing and has that mean ε, and the sunlight is AM1.5G. The sphere is far smaller than the wavelength, and a value for a range is a mean over photon energy. The dip is the lowest clear local minimum from 390 to 750 nm, and its place is only rough.", "r²SCAN puts the filled d bands of Ag too high, so any transitions from them begin too low, in a true metal by some tenths of an eV.", "The lowest plasmon is taken as the first energy at which ε₁ rises through zero with an ε₂ under 2, or under 5 if that zero is sharp. The strongest peak of energy loss can lie far higher. Over 8 eV ε₁ often grazes zero, so the plasmon can be many eV wide, and another zero could have counted. Its energy hasn't been tested against measurement."], "structure": {"cell": {"a": 3.368, "c": 17.033}, "sites": [["Sc", "1a", 0, 0, 0], ["Sc", "2g", 0, 0, 0.2043], ["Sc", "2g", 0, 0, 0.4092], ["Cu", "1d", 0.5, 0.5, 0.5], ["Ag", "2h", 0.5, 0.5, 0.1022], ["Ag", "2h", 0.5, 0.5, 0.3061]], "relaxed_in": "r²SCAN", "starting_structure": "a calculated one from the Alexandria database"}, "values": {"unscreened_plasma_energy_of_free_electrons_eV": 4.92, "least_unscreened_plasma_energy_over_polarisations_eV": 4.63, "polarisation_of_plasmon_and_onset": "none, as they are those of the mean ε", "lowest_plasmon_eV": 11.34, "interband_onset_eV": null, "reflectance_percent": {"450 nm": 37, "550 nm": 33, "633 nm": 44, "650 nm": 47}, "permittivity_at_633_nm": {"ε1": -2.3, "ε2": 6.5}, "dip_in_reflectance": {"wavelength_nm": 520, "reflectance_percent": 32}, "interband_ε2": {"0.5 eV": 75, "0.75 eV": 21, "1 eV": 8.6, "1.25 eV": 7.6, "1.5 eV": 7.2, "2 eV": 6.1, "3 eV": 7.9, "5 eV": 6.3}, "plasmonic_quality_−ε1/ε2_at_633_nm": 0.35, "colour_CIELAB": {"L*": 66, "a*": 10, "b*": -1, "C*": 10}, "sunlight_absorbed_by_an_opaque_piece_percent": 41, "daylight_through_a_10_nm_film_percent": 53, "width_of_hyperbolic_range_eV": 0.0, "absorption_of_a_small_sphere_in_water_um2_per_um3": {"400 to 700 nm": 27, "700 to 1350 nm": 10}, "mean_interband_ε2_from_800_to_2500_nm": 17}, "ground_state": {"method": "r²SCAN", "program": "dft", "energy_above_hull_meV_per_atom": 4, "magnetic_order": "none"}, "notes_on_the_results": {"notes": ["The free electrons' plasma energy is 4.92 eV (5.1 across c and 4.6 along c). The mean ε₁ first rises through zero at 2.18 eV, but with an ε₂ of 6.3 that is too damped to count as a plasmon. The lowest zero that is sharp, or has little loss, is the plasmon at 11.34 eV.", "Up to 8 eV, the mean ε₂ of the transitions between bands has local peaks of 8.4 at 2.8 eV and 13 at 6.4 eV. It is already over 1 at 0.3 eV, the lowest energy that is looked at, so no onset is given. A clear window, in which it stays under 1 just above the plasmon, is looked for only where the plasmon lies under 5 eV.", "Between 0.5 and 5 eV, a small sphere of it in water absorbs with its most prominent peak at 3.96 eV, where its cross-section for each volume is 58 μm² per μm³ and ε is −0.56 + 5.2i for the polarisation that absorbs most. The sphere's plasmon needs ε₁ near −3.5 and a small ε₂.", "From 3.87 eV to 4.02 eV, ε₁ is negative for one polarisation and positive for another. But to count as hyperbolic it has to be larger in size than ε₂ in both, and no such range is 0.05 eV wide. Within that stretch it comes nearest at 3.97 eV, where ε is −0.47 + 5.1i across c and 0.47 + 5.3i along c."]}, "run_times": {"this_property": ["r²SCAN single point with independent-particle optics (10 atoms, 324 k-points, 162-point k-mesh for the optics, 162 bands, k·p interpolation between the k-points): 1.7 min on 4 vCPUs (AMD EPYC)."]}}